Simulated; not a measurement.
{"formula": "Ag2HgSiSe3S", "space_group": "Cm", "property": "surface energy and band edges", "of": {"face": "(1 1 0)", "terminations": ["half a plane of Hg, with Se at 1.23 Å beneath it as cut", "half a plane of Hg, with Se at 0.60 Å beneath it as cut"]}, "method": {"name": "r²SCAN+rVV10 on a slab, with HSE06 for the band edges that are marked so", "program": "dft", "known_error": "We haven't tested such a face's values against measurement."}, "notes": ["The cut leaves half of one plane on each side, and a face that ends in a whole plane can have very different values.", "The cut breaks 5.4 Ag–Se (2.59 to 2.70 Å), 4.0 Hg–Se (2.63 to 2.66 Å) and 1.3 Hg–S (2.87 Å) bonds per nm², for the two new faces together.", "The slab's two sides differ, so its energy and stress are their means, and any pair of numbers is in the order of the terminations.", "The slab is bare and stoichiometric. A learned potential (PET-OMat) chose its cut and starting positions, from which r²SCAN+rVV10 relaxed it, with its middle held. A reconstruction may have been missed.", "The values leave out spin–orbit coupling.", "The remaining notes are on the crystal's structure and ground state.", "r²SCAN+rVV10 puts Cu's and Ag's filled d levels too high, so such a compound's gap is typically 0.6 to 1.1 eV too narrow, and can close."], "caution": "Some of these results are doubtful; see the notes after them.", "values": {"mean_surface_energy_J_per_m2": 0.41, "ionisation_energy_eV": null, "electron_affinity_eV": null, "mean_tensile_surface_stress_averaged_over_directions_N_per_m": 0.0, "outer_atoms_move_out_from_slab_middle_A": [{"Hg": -1.45}, {"Hg": -0.8}]}, "structure": {"cell": {"a": 8.233, "b": 8.092, "c": 7.083, "beta": 124.71}, "sites": [["Ag", "4b", 0, 0.2216, 0], ["Hg", "2a", 0.5828, 0, 0.5001], ["Si", "2a", 1.0372, 0, 0.4786], ["Se", "2a", 0.6978, 0, 0.2221], ["Se", "4b", 0.1248, 0.2211, 0.7218], ["S", "2a", 0.1646, 0, 0.2918]], "relaxed_in": "r²SCAN+rVV10", "starting_structure": "a calculated one from the Open Quantum Materials Database", "slab": {"atoms": 64, "thickness_A": 20.8, "surface_cell": {"a": 7.08, "b": 10.82, "gamma": 102.8}}}, "ground_state": {"method": "r²SCAN+rVV10", "program": "dft", "energy_above_hull_meV_per_atom": 42, "magnetic_order": "none"}, "notes_on_the_results": {"notes": ["Once relaxed, the slab seems to have an electric field inside, which tilts its levels from one face to the other. So its levels are unreliable, and aren't given as values.", "Relaxing moves Hg atoms by up to 1.6 Å, so the values are of a face that has rearranged, and may no longer end as it was cut.", "The remaining notes are on the crystal's structure and ground state.", "The crystal's relaxation moved far from the starting structure."]}, "run_times": {"this_property": ["The learned potential PET-OMat, first guess at the structure, which DFT may not use (8 atoms): 15 s on 4 vCPUs (AMD EPYC).", "The learned potential PET-OMat, screening and relaxations of candidate slabs, 4 runs (at most 128 atoms): from 45 s (1 face) to 3.2 min (13 faces) on 16 vCPUs, summing to 6.8 min.", "r²SCAN+rVV10 single point, 16 runs: from 14 s (16 atoms, 84 k-points) to 6.2 min (64 atoms, 40 k-points, cell with vacuum) on 16 vCPUs (AMD EPYC), summing to 32 min.", "r²SCAN+rVV10 single point, 3 runs: from 30 s (8 atoms, 150 k-points) to 49 s (8 atoms, 144 k-points) on 4 vCPUs, summing to 2.1 min.", "r²SCAN+rVV10 relaxation in a fixed cell, 5 runs (cell with vacuum): from 57 s (24 atoms, 16 k-points, 8 steps) to 4.6 min (64 atoms, 12 k-points, 9 steps) on 16 vCPUs (AMD EPYC), summing to 14 min.", "r²SCAN+rVV10 single point with band energies, 2 runs (cell with vacuum): 94 s (40 atoms, 16 k-points, bands at 20 k-points) and 3.6 min (64 atoms, 12 k-points, bands at 17 k-points) on 16 vCPUs (AMD EPYC).", "r²SCAN+rVV10 single point with band energies, 2 runs (8 atoms, bands at 1 k-point): 15 s (75 k-points) and 17 s (100 k-points) on 4 vCPUs (AMD EPYC).", "HSE06 single point with band energies (8 atoms, 75 k-points, bands at 2 k-points): 60 s on 16 vCPUs (Intel Xeon).", "HSE06 single point (48 atoms, 6 k-points, cell with vacuum): 27 min on 32 vCPUs (AMD EPYC).", "Together these used 30 vCPU-hours.", "These runs were for 5 cuts of its faces together."]}}